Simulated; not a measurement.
{"formula": "Hg(OH)F", "space_group": "P2_12_12_1", "property": "band gap", "method": {"name": "HSE06, without phonons or spin–orbit coupling, but for the values that name the coupling", "program": "dft", "known_error": "In our tests on 150 semiconductors to which it gave 1 to 4 eV, HSE06 missed the measured gap by 0.3 eV on average, and was up to about 1 eV too narrow in ionic ones."}, "notes": ["The change that spin–orbit coupling makes to the gap is from HSE06 made self-consistent with it.", "In our tests on 16 gaps under 4 eV, HSE06 with the coupling was 0.2 eV narrower than measured on average, and it can be 1 eV narrower in an ionic crystal.", "Coordinates of k are in the reciprocal axes of the conventional cell."], "values": {"band_gap_eV": 2.84, "gap_type": "indirect", "valence_top_at": "zone-boundary point k = (0, 0.5, 0)", "conduction_bottom_at": "Γ", "least_direct_gap_eV": 3.12, "least_direct_gap_at": "Γ", "band_gap_with_spin_orbit_eV": 2.73, "least_direct_gap_with_spin_orbit_eV": 3.05}, "structure": {"cell": {"a": 4.945, "b": 5.969, "c": 6.921}, "sites": [["Hg", "4a", 0.2463, 0.0039, 0.1386], ["O", "4a", 0.0361, 0.9023, 0.3891], ["H", "4a", 0.1397, 0.4893, 0.1081], ["F", "4a", 0.0957, 0.392, 0.6109]], "relaxed_in": "r²SCAN", "starting_structure": "a measured one from the Crystallography Open Database"}, "ground_state": {"method": "r²SCAN", "program": "dft", "energy_above_hull_meV_per_atom": 0, "band_gap_eV": 1.72, "band_gap_with_spin_orbit_eV": 1.62, "magnetic_order": "none"}, "run_times": {"this_property": ["HSE06 single point with band energies, 2 runs (16 atoms): 21 s (24 k-points, bands at 1 k-point) and 42 s (54 k-points, bands at 6 k-points) on 16 vCPUs (AMD EPYC).", "HSE06+SOC single point with band energies (16 atoms, 24 k-points, bands at 1 k-point): 2.9 min on 16 vCPUs (AMD EPYC).", "Together these used 63 vCPU-minutes."]}}